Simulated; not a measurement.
{"formula": "LaMgAuP2", "space_group": "P3m1", "property": "dielectric response", "method": {"name": "r²SCAN perturbation theory, at 0 K", "program": "dft"}, "notes": ["In our tests on crystals that have gaps under 1.5 eV and no Pb or Bi, the electronic permittivity was up to 40% off.", "The indices and the reflectance, at normal incidence, hold well below the gap and above the vibrations, and the polarisability is by Clausius and Mossotti's relation. A single permittivity is a mean over directions, and the single index and the reflectance follow from the mean electronic permittivity. The principal indices are listed lowest first, and the birefringence is their spread.", "Tensors have x along a and y in the plane of a and b, and a Born tensor is that of the atom at its site's listed position, with a row for each direction of the field. An element's sites are numbered in the structure's order.", "The listed frequencies are harmonic, at Γ and transverse, with each degenerate set given once. Stability away from Γ wasn't calculated.", "The static permittivity is for a cell that keeps its shape, so it leaves out any part from a piezoelectric strain.", "The values leave out spin–orbit coupling."], "caution": "Some of these results are doubtful; see the notes after them.", "values": {"static_permittivity": 23.1, "electronic_permittivity": 13.8, "ionic_permittivity": 9.23, "refractive_index": 3.72, "principal_refractive_indices": [3.637, 3.758, 3.758], "birefringence": 0.121, "reflectance_below_the_gap": 0.332, "electronic_polarisability_Å3_per_formula_unit": 21.1, "static_permittivity_tensor": [[22.4, 0, 0], [0, 22.4, 0], [0, 0, 24.3]], "electronic_permittivity_tensor": [[14.1, 0, 0], [0, 14.1, 0], [0, 0, 13.2]], "born_charges_e": [{"site": "La", "mean": 3.94, "tensor": [[3.96, 0, 0], [0, 3.96, 0], [0, 0, 3.89]]}, {"site": "Mg", "mean": 2.09, "tensor": [[1.95, 0, 0], [0, 1.95, 0], [0, 0, 2.37]]}, {"site": "Au", "mean": 0.68, "tensor": [[0.72, 0, 0], [0, 0.72, 0], [0, 0, 0.59]]}, {"site": "P1", "mean": -3.13, "tensor": [[-3.24, 0, 0], [0, -3.24, 0], [0, 0, -2.92]]}, {"site": "P2", "mean": -3.57, "tensor": [[-3.39, 0, 0], [0, -3.39, 0], [0, 0, -3.94]]}], "infrared_active_frequencies_cm-1": [64, 70, 125, 190, 231, 260, 285, 330], "permittivity_that_each_adds": [0.03, 0.48, 1.0, 2.24, 3.15, 0.48, 1.37, 0.49], "other_optical_frequencies_cm-1": [], "highest_polar_longitudinal_frequency_cm-1": 356}, "structure": {"cell": {"a": 4.243, "c": 6.985}, "sites": [["La", "1a", 0, 0, 0], ["Mg", "1b", "1/3", "2/3", 0.4005], ["Au", "1c", "2/3", "1/3", 0.664], ["P", "1b", "1/3", "2/3", 0.7658], ["P", "1c", "2/3", "1/3", 0.2674]], "relaxed_in": "r²SCAN", "starting_structure": "a calculated one, made by putting other elements into a structure from the Materials Project or the Crystallography Open Database and relaxing it with the learned potential PET-OMat"}, "ground_state": {"method": "r²SCAN", "program": "dft", "energy_above_hull_meV_per_atom": 0, "magnetic_order": "none"}, "notes_on_the_results": {"notes": ["The k-mesh may be coarse for the vibrations. It wasn't refined further, since a small error in their forces would change the static permittivity by under 4%.", "The least direct gap is only 1.14 eV in r²SCAN, whose gaps are usually too narrow, so the electronic permittivity and the figures that grow with it may be too large. In our tests r²SCAN's ε∞ was 7% above measurement in GaAs, but 29% in Cu₂O, whose band edge has d states.", "Of the 9.23 that the ions add to the mean permittivity, 3.15 comes from the vibration at 231 cm⁻¹ (kinetic energy 89% P), 2.24 from that at 190 cm⁻¹ (51% P and 44% La) and 1.37 from that at 285 cm⁻¹ (52% P and 48% Mg). The lowest vibration that adds 0.1 or more is at 70 cm⁻¹ (53% Au, 21% La and 19% P), and adds 0.48. The polar vibrations' mean frequency, weighted by what each adds and taken over inverse squares, is 172 cm⁻¹.", "The lowest optical vibration's kinetic energy is 51% Au, 31% La and 11% P, and the highest one's 54% Mg and 46% P.", "The remaining notes are on the crystal's structure and ground state.", "At its size, the gap in r²SCAN is typically 20 to 40% too narrow, by our tests, and can be under half the real one."], "on_the_method": {"known_error": "In our tests against measurements, in r²SCAN, electronic permittivities over 5, in transition metals' compounds, were typically 16% too high (12 crystals), and static ones from 20 to 40 were 16% off (20, mostly measured at room temperature)."}}, "run_times": {"this_property": ["r²SCAN DFPT Γ-point phonons, permittivity and Born charges with their ground state (5 atoms, 243 k-points, 576-point k-mesh for the density and further k-points of its own for the field's response): 50 s on 16 vCPUs (Intel Xeon)."]}}